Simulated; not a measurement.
{"formula": "Pt2Cu5Au", "space_group": "I4/mmm", "property": "relaxed structure and formation energy", "method": {"name": "r²SCAN", "program": "dft", "known_error": "On alloys and other crystals with few anions or none in our tests, it missed measured formation enthalpies by 0.05 eV per atom and volumes by 1.5% on average. Its competing phases and elements may have used any of our builds. Put on one zero, their energies agreed within 0.13 meV per atom in nine of ten, but about one magnetic run in fifty ended in another state."}, "notes": ["A learned potential took the relaxation's first steps, and DFT finished it. No distortion of lower symmetry was looked for, except any that an order of spins or orbitals brings, so the crystal may be unstable against one.", "The values with spin–orbit coupling rest on a further run, with no atom moved. All the others leave it out.", "The hull is built from a list of measured and predicted phases of these elements, in the same method. Most of those were relaxed by a learned potential and then loosely by DFT, which in a few left the potential's cell as it was.", "In our tests the cohesive energies of 22 transition metals missed by 0.4 eV per atom on average, and a compound carries its elements' errors in proportion.", "The states at the Fermi level are averaged over about 0.1 eV.", "A label such as Cu1 counts that element's sites, in the structure's order.", "The formation energy is relative to fcc Pt, fcc Cu and fcc Au.", "Our list of phases has no other structure of this formula, so none was compared."], "values": {"formation_energy_eV_per_atom": -0.119, "energy_above_hull_meV_per_atom": 27, "cohesive_energy_eV_per_atom": 4.4, "band_gap_eV": 0.0, "states_at_fermi_level_per_eV_per_atom": 0.3, "unenhanced_sommerfeld_coefficient_mJ_per_K2_per_mol_of_atoms": 0.7, "density_g_per_cm3": 14.11, "volume_Å3_per_atom": 13.31, "magnetic_order": "none", "formation_energy_with_spin_orbit_eV_per_atom": -0.114, "band_gap_with_spin_orbit_eV": 0.0, "states_at_fermi_level_with_spin_orbit_per_eV_per_atom": 0.32, "dimensions_of_bonding": 3, "is_polar": false, "nearest_neighbours_Å": {"Cu–Au": 2.63, "Cu–Cu": 2.63, "Pt–Cu": 2.63}, "neighbours": {"Pt": "10 Cu (8 at 2.63 and 2 at 2.73 Å) and 2 Au at 2.73 Å [cuboctahedron]", "Cu1": "8 Cu at 2.63 Å and 4 Pt at 2.73 Å [cuboctahedron]", "Cu2": "4 Pt at 2.63 Å, 6 Cu (2 at 2.63 and 4 at 2.73 Å) and 2 Au at 2.63 Å [cuboctahedron]", "Au": "8 Cu at 2.63 Å and 4 Pt at 2.73 Å [cuboctahedron]"}, "shortest_distances_of_other_pairs_Å": {"Pt–Pt": 3.56}, "lowest_mixture_of_other_formulas": [{"formula": "PtCu3", "space_group": "Pm-3m", "share_of_atoms": 0.5, "formation_energy_eV_per_atom": -0.158, "structure_is_from": "the Materials Project"}, {"formula": "PtCu2Au", "space_group": "Cmmm", "share_of_atoms": 0.5, "formation_energy_eV_per_atom": -0.135, "structure_is_from": "Alexandria"}], "energy_above_that_mixture_meV_per_atom": 27}, "structure": {"cell": {"a": 5.467, "c": 7.124}, "sites": [["Pt", "4c", 0, 0.5, 0], ["Cu", "2a", 0, 0, 0], ["Cu", "8f", 0.25, 0.25, 0.25], ["Au", "2b", 0, 0, 0.5]], "relaxed_in": "r²SCAN", "before_relaxation": {"source": "a calculated one from the Alexandria database", "space_group": "I4/mmm", "cell": {"a": 5.553, "c": 7.141}, "sites": [["Pt", "4c", 0, 0.5, 0], ["Cu", "2a", 0, 0, 0], ["Cu", "8f", 0.25, 0.25, 0.25], ["Au", "2b", 0, 0, 0.5]]}}, "notes_on_the_results": {"notes": ["No lower state came from starting with parallel spins."]}, "run_times": {"relaxation_and_ground_state": ["The learned potential PET-MAD, first guess at the structure, which DFT may not use (8 atoms): 10 s on 4 vCPUs (AMD EPYC).", "r²SCAN single point, 5 runs (8 atoms): from 9 s (5×5×5 k-mesh, spin-polarised) to 21 s (10×10×10 k-mesh) on 4 vCPUs (Intel Xeon), summing to 67 s.", "r²SCAN relaxation (8 atoms, 7×7×7 k-mesh, 5 steps): 16 s on 4 vCPUs (Intel Xeon).", "r²SCAN single point with band energies (8 atoms, 432 k-points, bands at 194 k-points): 28 s on 4 vCPUs (Intel Xeon).", "r²SCAN single point with density of states (8 atoms, 6×6×6 k-mesh, 12×12×12 k-mesh for the density of states): 20 s on 4 vCPUs (Intel Xeon).", "r²SCAN+SOC single point with density of states (8 atoms, 6×6×6 k-mesh, 12×12×12 k-mesh for the density of states): 24 s on 16 vCPUs (Intel Xeon).", "Together these used 16 vCPU-minutes."]}}